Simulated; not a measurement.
{"formula": "CdZn2Te3", "space_group": "Cc", "property": "quasiparticle band gap", "method": {"name": "G₀W₀ from r²SCAN, without phonons or spin–orbit coupling, but for the values that name the coupling", "program": "dft", "known_error": "In our tests on 16 semiconductors with heavy atoms, none an oxide, G₀W₀ from r²SCAN missed the measured band gap by 0.2 eV on average without spin–orbit coupling, and by 0.13 with it."}, "notes": ["For the gap with spin–orbit coupling, each band edge is moved as the coupling moves it in r²SCAN.", "The DFT code gives the quasiparticle levels, and our own scripts extrapolate them in plane waves and k-points and interpolate them onto a denser mesh of k-points."], "structure": {"cell": {"a": 7.614, "b": 13.23, "c": 7.596, "beta": 109.18}, "sites": [["Cd", "4a", 0, 0.086, 0], ["Zn", "4a", 0.0006, 0.4169, 0.0019], ["Zn", "4a", 0.0008, 0.2542, 0.5026], ["Te", "4a", 0.1092, 0.4183, 0.3699], ["Te", "4a", 0.133, 0.2598, 0.8716], ["Te", "4a", 0.1357, 0.0927, 0.3904]], "relaxed_in": "r²SCAN+rVV10", "starting_structure": "a calculated one from the Alexandria database"}, "values": {"band_gap_eV": 2.22, "gap_type": "direct", "valence_top_at": "Γ", "conduction_bottom_at": "Γ", "least_direct_gap_eV": 2.22, "numerical_error_eV": 0.06, "quasiparticle_weight_at_valence_top": 0.78, "quasiparticle_weight_at_conduction_bottom": 0.8, "gap_between_the_same_states_in_r²SCAN_eV": 1.6, "gap_between_the_same_states_with_bare_exchange_eV": 7.2, "band_gap_with_spin_orbit_eV": 1.96, "least_direct_gap_with_spin_orbit_eV": 1.96}, "ground_state": {"method": "r²SCAN+rVV10", "program": "dft", "energy_above_hull_meV_per_atom": 5, "band_gap_eV": 1.56, "band_gap_with_spin_orbit_eV": 1.29, "magnetic_order": "none"}, "notes_on_the_results": {"notes": ["G₀W₀ starts from r²SCAN without rVV10, whose gap on this structure is 1.60 eV.", "On 64 k-points, with the screening and the empty bands cut off at 100 eV, G₀W₀'s gap is an unconverged 2.22 eV. Extrapolating the mesh, from 18 and 64 points, changes that by +0.01 eV. Extrapolating the basis, by runs with harder PAW files and cutoffs of up to 260 eV on a coarser mesh, and by a remainder that is fitted to higher cutoffs in small cells, changes it by −0.01 eV. The numerical error is about ±0.06 eV, mostly from the basis."]}, "run_times": {"this_property": ["G₀W₀@r²SCAN quasiparticle energies with their ground state, 4 runs (12 atoms): from 8 s (1 k-point, 912 bands, 100 eV screening cutoff) to 30 s (2×2×2 k-mesh, 912 bands, 100 eV screening cutoff) on 4 vCPUs (AMD EPYC), summing to 77 s.", "G₀W₀@r²SCAN quasiparticle energies with their ground state, 2 runs (12 atoms): 25 s (1 k-point, 3,548 bands, 260 eV screening cutoff) and 38 s (18 k-points, 912 bands, 100 eV screening cutoff) on 16 vCPUs (AMD EPYC).", "G₀W₀@r²SCAN quasiparticle energies with their ground state (12 atoms, 4×4×4 k-mesh, 912 bands, 100 eV screening cutoff): 1.8 min on 60 vCPUs (AMD EPYC).", "r²SCAN+rVV10 single point with band energies, 2 runs (12 atoms, 3×3×3 k-mesh): 10 s (bands at 6 k-points) and 17 s (bands at 16 k-points) on 4 vCPUs.", "r²SCAN single point, 2 runs (12 atoms): 14 s (3×3×3 k-mesh) and 1.9 min (5×5×5 k-mesh) on 4 vCPUs.", "r²SCAN single point with band energies (12 atoms, 3×3×3 k-mesh, bands at 72 k-points): 14 s on 16 vCPUs (AMD EPYC).", "r²SCAN single point with band energies (12 atoms, 3×3×3 k-mesh, bands at 5 k-points): 17 s on 4 vCPUs (Intel Xeon Platinum 8488C).", "r²SCAN+SOC single point with band energies (12 atoms, 3×3×3 k-mesh, with a search for the band edges over many further k-points): 14 s on 16 vCPUs (AMD EPYC).", "Together these used 2.5 vCPU-hours."]}}